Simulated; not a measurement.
{"formula": "YScN2", "space_group": "R-3m", "property": "spin–orbit splittings at the band edges", "method": {"name": "r²SCAN with spin–orbit coupling", "program": "dft", "known_error": "In our tests on 11 semiconductors with no atom heavier than tellurium, r²SCAN's split-off energies were typically 5% under the measured ones (in Carrier and Wei, arXiv:cond-mat/0403409), while its gaps are usually too narrow, and its spin splittings have had only one test against measurement (Sakano et al., arXiv:1205.3005)."}, "notes": ["The bands, and so the gap, were made self-consistent with spin–orbit coupling, with no atom moved.", "The crystal has an inversion, which with time reversal keeps every level twofold, so no band's spins are split.", "Coordinates of k are in the reciprocal axes of the conventional cell."], "caution": "The crystal's structure or ground state is in some doubt; see the notes after the results.", "structure": {"cell": {"a": 3.326, "c": 16.288}, "sites": [["Y", "3a", 0, 0, 0], ["Sc", "3b", 0, 0, 0.5], ["N", "6c", 0, 0, 0.2452]], "relaxed_in": "r²SCAN", "starting_structure": "a calculated one from the Materials Project"}, "values": {"r²SCAN_gap_without_the_coupling_eV": 0.41, "r²SCAN_gap_with_the_coupling_eV": 0.4, "valence_top_at": "Γ", "conduction_bottom_at": "zone-boundary point k = (0, 0.5, 1)", "valence_spin_splitting_meV": 0, "valence_spin_splitting_coefficient_α_eV_Å": 0, "conduction_spin_splitting_meV": 0, "conduction_spin_splitting_coefficient_α_eV_Å": 0}, "ground_state": {"method": "r²SCAN", "program": "dft", "energy_above_hull_meV_per_atom": 59, "magnetic_order": "none"}, "notes_on_the_results": {"notes": ["Without the coupling, the valence edge at Γ has three levels within 41 meV. With it, the second pair of levels there lies 34 meV lower than the first, and the third 69 meV lower. The closest fit to one threefold level has a split-off energy of 43 meV. That doesn't count as a value, since unrelated levels can fit so small an energy by chance.", "Without the coupling, the conduction edge isn't a threefold level that lies clear of the other bands, so it gets no split-off energy.", "The remaining notes are on the crystal's structure and ground state.", "In r²SCAN, a gap as narrow as this crystal's is often half the real one, or less."]}, "run_times": {"this_property": ["r²SCAN+SOC single point with band energies (4 atoms, 256 k-points, with a search for the band edges over many further k-points): 6 s on 4 vCPUs (AMD EPYC)."]}}